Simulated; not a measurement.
{"formula": "Ac2SeO6", "space_group": "Fm-3m", "property": "band gap", "method": {"name": "HSE06, without phonons or spin–orbit coupling, but for the values that name the coupling", "program": "dft", "known_error": "In our tests on crystals other than halides to which it gave 4 to 6 eV, HSE06 missed 14 measured band gaps by 0.4 eV on average, nearly always too narrow, and 28 edges of absorption by as much, either way."}, "notes": ["The change that spin–orbit coupling makes to the gap is from HSE06 made self-consistent with it."], "caution": "The crystal's structure or ground state is in some doubt; see the notes after the results.", "values": {"band_gap_eV": 4.71, "gap_type": "direct", "valence_top_at": "Γ", "conduction_bottom_at": "Γ", "least_direct_gap_eV": 4.71, "band_gap_with_spin_orbit_eV": 4.71, "least_direct_gap_with_spin_orbit_eV": 4.71}, "structure": {"cell": {"a": 7.849}, "sites": [["Ac", "8c", 0.25, 0.25, 0.25], ["Se", "4a", 0, 0, 0], ["O", "24e", 0.2291, 0, 0]], "relaxed_in": "r²SCAN", "starting_structure": "a calculated one from the Alexandria database"}, "ground_state": {"method": "r²SCAN", "program": "dft", "energy_above_hull_meV_per_atom": 37, "band_gap_eV": 3.47, "band_gap_with_spin_orbit_eV": 3.47, "magnetic_order": "none"}, "notes_on_the_results": {"notes": ["The remaining notes are on the crystal's structure and ground state.", "The crystal's relaxation began in space group C2/m with 9 atoms in the primitive cell, and ended within 0.03 Å of the higher symmetry of space group Fm-3m.", "The crystal lies 37 meV per atom above another structure of this formula, one built by analogy with a form of La₂SO₆, in space group C2/c."]}, "run_times": {"this_property": ["HSE06 single point, 2 runs (9 atoms): 12 s (3×3×3 k-mesh) and 19 s (4×4×4 k-mesh) on 16 vCPUs (Intel Xeon).", "HSE06+SOC single point (9 atoms, 3×3×3 k-mesh): 2.0 min on 16 vCPUs (Intel Xeon).", "Together these used 41 vCPU-minutes."]}}